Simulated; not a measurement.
{"formula": "BaCaGa4O8", "space_group": "Imm2", "property": "elastic stiffness", "method": {"name": "r²SCAN, from the stresses under strains of about 1% with the atoms relaxed, at 0 K", "program": "dft", "known_error": "In our tests of r²SCAN on semiconductors and insulators without moments, the bulk modulus was typically 6% from the measured one (167 crystals), and the shear modulus 4%, mostly too high (57)."}, "notes": ["The constants are the independent ones, in Voigt's notation, with x along a and y in the plane of a and b.", "The first three moduli are a polycrystal's, as Hill's means of Reuss's and Voigt's bounds, and they give the sound speeds and the Debye temperature. The hydrostatic bulk modulus is a single crystal's, in the limit of zero pressure. The minimum conductivity is Cahill's estimate of what vibrations alone would carry in the same solid fully disordered, at high temperature, and isn't the crystal's.", "An elastically stable crystal can still have unstable vibrations.", "The remaining notes are on the crystal's structure and ground state.", "The gap in r²SCAN is typically 20 to 30% too narrow, by our tests."], "structure": {"cell": {"a": 8.236, "b": 9.186, "c": 5.158}, "sites": [["Ba", "2a", 0, 0, 0], ["Ca", "2b", 0, 0.5, 0.4208], ["Ga", "8e", 0.2084, 0.3326, 0.9496], ["O", "4c", 0.1925, 0, 0.5633], ["O", "4d", 0, 0.3262, 0.0786], ["O", "8e", 0.2047, 0.3345, 0.5917]], "relaxed_in": "r²SCAN", "starting_structure": "a measured one from the Crystallography Open Database"}, "values": {"bulk_modulus_GPa": 91.8, "shear_modulus_GPa": 44.7, "young_modulus_GPa": 115, "poisson_ratio": 0.29, "elastically_stable": true, "elastic_constants_GPa": {"C11": 147, "C12": 52.0, "C13": 55.1, "C22": 181, "C23": 65.5, "C33": 157, "C44": 43.3, "C55": 41.3, "C66": 37.2}, "density_g_per_cm3": 4.97, "hydrostatic_bulk_modulus_GPa": 91.2, "bulk_modulus_bounds_GPa": [91.2, 92.3], "shear_modulus_bounds_GPa": [44.3, 45.2], "universal_anisotropy_index": 0.12, "bulk_over_shear_modulus": 2.05, "young_moduli_along_x_y_z_GPa": [122, 148, 123], "linear_compressibilities_along_x_y_z_per_TPa": [4.4, 2.95, 3.61], "longitudinal_sound_speed_km_per_s": 5.52, "transverse_sound_speed_km_per_s": 3.0, "mean_sound_speed_km_per_s": 3.35, "debye_temperature_K": 414, "minimum_lattice_thermal_conductivity_W_per_m_K": 1.1}, "ground_state": {"method": "r²SCAN", "program": "dft", "energy_above_hull_meV_per_atom": 0, "magnetic_order": "none"}, "run_times": {"this_property": ["r²SCAN relaxation in a fixed cell for the elastic constants, 7 runs (14 atoms, 96 k-points): from 9 s (1 step) to 42 s (6 steps) on 16 vCPUs (AMD EPYC), summing to 4.2 min."]}}